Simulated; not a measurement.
{"material": "LaSi₂ on InP(001)", "family": "semiconductors under one contact", "design": {"semiconductor": "InP", "face": "(001)", "contact": "LaSi2"}, "name": "LaSi₂ on InP(001)", "semiconductor": "InP", "semiconductor_face": "(001)", "contact": "LaSi2", "contact_structure": "ThSi₂ type", "contact_space_group": "I4_1/amd", "spin": "none, so any magnetic order is left out", "terminating_element": null, "segregated_element": null, "method": "Periodic cells of alternating semiconductor and contact, each with two interfaces and its own orientation of the contact, which takes the strain. The learned potential PET-MAD chose each cell's endings and arrangement. Our DFT code then relaxed all but the semiconductor's middle in r²SCAN (PAW, 480 eV). A barrier joins r²SCAN's Fermi level to the bulk's HSE06 band edges through the electrostatic potential in that middle, with spin–orbit coupling in the valence edge. It and the interface energy are means of the cell's two interfaces. The interface energy is against the bulk semiconductor and the strained contact, whose strain energy is the learned potential's, at the chemical potentials given, which are in the middle of any range that is left free, and against the pure element for any added atoms. That with no reservoir has each cell at the potentials that favour it least, of those that the two crystals allow. A relaxation has settled once its forces are under 0.12 eV/Å and the next step promises under 0.03 eV, or once they are under 0.35 eV/Å and two steps have gained under 0.03 eV.", "check_against_measurements": {"summary": "The calculated electron barriers were compared with 84 published values, for cleanly laid metals and a few silicides on 16 semiconductors, and their difference between two semiconductors under one contact was 0.42 eV off (root mean square), or 0.38 eV without two partly finished cases. Diamond, SiC, GaN and ZnO were then set aside, as their barriers had been 0.6 to 1.2 eV off in separate checks of changing the contact, and on the other eleven it was 0.30 eV off, against 0.58 eV for predicting none, with barriers that were 0.16 eV too low on average, and nearly 0.4 eV on ZnS, ZnTe and CdTe. The difference between two contacts on one III–V crystal was worse than predicting none, and so was that between two nitrides or other such compounds on Si or Ge. On Ge, counting a later comparison, six of the seven contacts that were calculated under 0.35 eV measure 0.49 to 0.60. The ordered alloys, InAs, GaSb, AlSb, AlP, BP, BAs, BeTe, CdSe, the polar faces of CdS, compound contacts on any of these but Si and Ge, hole barriers, interface energies and the effect of changing the face are unchecked.", "properties": {"electron barrier": {"bar": "missed, with an error in a change of 0.42 eV, against a bar of 0.40 and 1.50 for predicting no change, once two partly finished cases are counted", "least_change_taken_as_resolved": "0.45 eV"}}, "failed": {"a barrier's change between two contacts on one III–V crystal": "an error in a change of 0.22 eV, against a bar of 0.40 and 0.17 for predicting no change", "a barrier's change between two nitrides or other such compounds on Si or Ge": "an error in a change of 0.36 eV, against a bar of 0.40 and 0.26 for predicting no change"}}, "notes": ["every interface is clean and at 0 K; the search lets the outer 3 to 4 Å of each crystal mix, which for a reactive metal can take up most or all of the contact, as that may be only 11 Å thick", "the search is short and can miss the lowest arrangement, and the barriers have no image lowering or band bending", "the k-mesh is shifted to leave out the zone's centre, so states at a band's very edge aren't sampled; a negative barrier means that the Fermi level lies in the band, and its size is rough", "VASP supplied the band edges' small steps from the k-mesh to the true extrema, and the spin–orbit shift"], "caution": "Some of these results are doubtful; see the notes after them.", "electron_barrier_eV": 0.32, "hole_barrier_eV": 1.02, "hse06_band_gap_eV": 1.34, "interface_energy_J_per_m2": -0.54, "interface_energy_with_no_reservoir_J_per_m2": 0.42, "values_are": "means over the cells", "cells_without_a_result": 0, "barrier_standard_error_eV": 0.1, "barrier_standard_error_is": "from the 0.14 eV by which such a contact's cells usually scatter", "chemical_potentials_against_the_elements_eV": {"In": -0.38, "P": -0.38, "La": -1.06, "Si": -0.53}, "cells": [{"contact_face": "(001)", "contact_strains_percent": [-4.6, -4.6], "area_angstrom2": 69.7, "formula": "In32La26P36Si38", "electron_barrier_eV": 0.31, "hole_barrier_eV": 1.02, "interface_energy_J_per_m2": -0.63, "rough_electron_barriers_at_the_semiconductors_upper_and_lower_faces_from_the_field_in_its_middle_eV": [0.21, 0.41], "k_mesh": [4, 4, 1], "largest_force_eV_per_angstrom": 0.063, "relaxation_settled": true, "thickest_mixed_layer_angstrom": 2.7, "contact_atoms": 64, "contact_atoms_over_3.6_angstrom_from_the_semiconductors": 48, "structure_from_the_learned_potential": {"lattice_angstrom": [[8.349, 0.0, 0.0], [0.0, 8.349, 0.0], [1.905, -1.346, 45.809]], "species": ["Si", "Si", "Si", "Si", "Si", "Si", "La", "La", "La", "La", "P", "P", "P", "P", "In", "In", "In", "In", "P", "P", "P", "P", "In", "In", "In", "In", "P", "P", "P", "P", "In", "In", "In", "In", "P", "P", "P", "P", "In", "In", "In", "In", "P", "P", "P", "P", "In", "In", "In", "In", "P", "P", "P", "P", "In", "In", "In", "In", "P", "P", "P", "P", "In", "In", "In", "In", "P", "P", "P", "P", "In", "In", "In", "La", "La", "In", "P", "P", "P", "P", "La", "La", "La", "La", "Si", "Si", "Si", "Si", "Si", "Si", "Si", "Si", "La", "La", "La", "La", "Si", "Si", "Si", "Si", "Si", "Si", "Si", "Si", "La", "La", "La", "La", "Si", "Si", "Si", "Si", "Si", "Si", "Si", "Si", "La", "La", "La", "La", "Si", "Si", "Si", "Si", "Si", "Si", "Si", "Si", "La", "La", "La", "La"], "cartesian_positions_angstrom": [[4.164, 2.785, -15.798], [4.164, 6.96, -15.798], [0.121, 6.957, -15.787], [0.121, 2.783, -15.787], [6.312, 6.891, -14.784], [6.312, 2.716, -14.784], [4.21, 4.906, -13.371], [4.21, 0.731, -13.371], [0.06, 0.714, -13.338], [0.06, 4.889, -13.338], [2.097, 2.744, -12.751], [2.097, 6.919, -12.751], [6.349, 2.899, -12.554], [6.349, 7.074, -12.554], [2.625, 6.363, -10.31], [2.625, 2.189, -10.31], [5.497, 6.144, -10.16], [5.497, 1.97, -10.16], [6.267, 4.071, -8.881], [6.267, 8.246, -8.881], [2.1, 0.081, -8.9], [2.1, 4.256, -8.9], [4.164, 4.188, -7.351], [4.164, 8.363, -7.351], [0.017, 4.15, -7.415], [0.017, 8.325, -7.415], [4.174, 6.275, -5.892], [4.174, 2.101, -5.892], [0.002, 6.241, -5.924], [0.002, 2.066, -5.924], [6.262, 2.087, -4.428], [6.262, 6.262, -4.428], [2.087, 2.087, -4.428], [2.087, 6.262, -4.428], [6.262, 4.174, -2.952], [6.262, 0.0, -2.952], [2.087, 4.174, -2.952], [2.087, 0.0, -2.952], [0.0, 8.349, -1.476], [0.0, 4.174, -1.476], [4.174, 8.349, -1.476], [4.174, 4.174, -1.476], [0.0, 2.087, 0.0], [0.0, 6.262, 0.0], [4.174, 2.087, 0.0], [4.174, 6.262, 0.0], [2.087, 6.262, 1.476], [2.087, 2.087, 1.476], [6.262, 6.262, 1.476], [6.262, 2.087, 1.476], [2.087, 0.0, 2.952], [2.087, 4.174, 2.952], [6.262, 0.0, 2.952], [6.262, 4.174, 2.952], [4.174, 4.174, 4.428], [4.174, 8.349, 4.428], [0.0, 4.174, 4.428], [0.0, 0.0, 4.428], [4.201, 6.265, 5.908], [4.221, 2.084, 5.912], [-0.068, 6.262, 5.888], [-0.006, 2.087, 5.927], [6.278, 2.162, 7.441], [6.249, 6.262, 7.444], [2.122, 2.03, 7.359], [2.051, 6.263, 7.271], [2.074, 4.175, 8.682], [2.021, 8.274, 8.815], [6.205, 8.371, 8.985], [6.378, 4.252, 9.11], [4.033, 4.715, 10.311], [3.974, 7.666, 10.42], [0.061, 7.952, 10.497], [6.011, 2.056, 11.025], [0.625, 4.713, 11.012], [2.908, 1.885, 11.728], [0.402, 1.92, 11.908], [6.23, 5.502, 13.389], [1.972, 5.584, 13.52], [6.022, 1.381, 13.76], [8.226, 7.704, 14.148], [4.09, 7.622, 14.328], [4.084, 3.568, 14.468], [8.204, 3.441, 14.543], [2.005, 1.352, 15.542], [6.182, 5.628, 15.647], [1.938, 5.601, 15.742], [6.132, 1.384, 15.916], [4.071, 5.615, 16.819], [8.312, 1.351, 16.846], [8.218, 5.633, 16.851], [3.981, 1.395, 16.87], [6.143, 3.524, 18.08], [6.138, 7.652, 18.103], [1.967, 3.49, 18.047], [1.975, 7.673, 18.07], [4.063, 1.408, 19.243], [4.036, 5.582, 19.23], [8.222, 1.406, 19.234], [8.247, 5.584, 19.236], [4.043, 3.503, 20.434], [4.044, 7.665, 20.446], [8.239, 3.496, 20.436], [8.241, 7.672, 20.442], [1.963, 1.416, 21.635], [1.964, 5.587, 21.641], [6.138, 1.416, 21.632], [6.137, 5.587, 21.628], [4.049, 3.498, 22.834], [4.049, 7.678, 22.838], [8.224, 3.5, 22.833], [8.224, 7.677, 22.834], [1.963, 3.505, 24.03], [1.963, 7.684, 24.03], [6.135, 3.508, 24.027], [6.135, 7.681, 24.027], [4.051, 5.594, 25.228], [4.052, 1.42, 25.23], [8.227, 5.594, 25.222], [8.226, 1.42, 25.224], [1.968, 3.505, 26.424], [1.968, 7.68, 26.424], [6.138, 3.505, 26.421], [6.138, 7.679, 26.421], [1.934, 5.593, 27.632], [1.934, 1.418, 27.633], [6.165, 5.592, 27.624], [6.165, 1.418, 27.625], [8.226, 3.501, 28.762], [8.226, 7.675, 28.762], [4.048, 3.517, 28.762], [4.048, 7.692, 28.762]]}, "structure_relaxed_in_r2scan": {"lattice_angstrom": [[8.349, 0.0, 0.0], [0.0, 8.349, 0.0], [1.918, -1.312, 45.933]], "species": ["Si", "Si", "Si", "Si", "Si", "Si", "La", "La", "La", "La", "P", "P", "P", "P", "In", "In", "In", "In", "P", "P", "P", "P", "In", "In", "In", "In", "P", "P", "P", "P", "In", "In", "In", "In", "P", "P", "P", "P", "In", "In", "In", "In", "P", "P", "P", "P", "In", "In", "In", "In", "P", "P", "P", "P", "In", "In", "In", "In", "P", "P", "P", "P", "In", "In", "In", "In", "P", "P", "P", "P", "In", "In", "In", "La", "La", "In", "P", "P", "P", "P", "La", "La", "La", "La", "Si", "Si", "Si", "Si", "Si", "Si", "Si", "Si", "La", "La", "La", "La", "Si", "Si", "Si", "Si", "Si", "Si", "Si", "Si", "La", "La", "La", "La", "Si", "Si", "Si", "Si", "Si", "Si", "Si", "Si", "La", "La", "La", "La", "Si", "Si", "Si", "Si", "Si", "Si", "Si", "Si", "La", "La", "La", "La"], "cartesian_positions_angstrom": [[4.149, 2.744, -15.784], [4.149, 6.916, -15.789], [0.136, 6.91, -15.8], [0.139, 2.738, -15.79], [6.314, 6.849, -14.801], [6.314, 2.678, -14.797], [4.244, 4.839, -13.35], [4.242, 0.665, -13.352], [0.069, 0.647, -13.358], [0.067, 4.82, -13.354], [2.12, 2.676, -12.786], [2.121, 6.85, -12.787], [6.381, 2.803, -12.565], [6.379, 6.98, -12.569], [2.594, 6.379, -10.328], [2.594, 2.205, -10.328], [5.454, 6.208, -10.135], [5.452, 2.032, -10.134], [6.274, 4.127, -8.882], [6.274, 8.301, -8.882], [2.087, 0.098, -8.898], [2.087, 4.273, -8.898], [4.168, 4.214, -7.368], [4.168, 8.388, -7.368], [0.013, 4.164, -7.407], [0.013, 8.338, -7.406], [4.173, 6.296, -5.893], [4.173, 2.122, -5.893], [0.001, 6.253, -5.916], [0.001, 2.079, -5.916], [6.262, 2.087, -4.428], [6.262, 6.262, -4.428], [2.087, 2.087, -4.428], [2.087, 6.262, -4.428], [6.262, 4.174, -2.952], [6.262, 0.0, -2.952], [2.087, 4.174, -2.952], [2.087, 0.0, -2.952], [0.0, 8.349, -1.476], [0.0, 4.174, -1.476], [4.174, 8.349, -1.476], [4.174, 4.174, -1.476], [0.0, 2.087, 0.0], [0.0, 6.262, 0.0], [4.174, 2.087, 0.0], [4.174, 6.262, 0.0], [2.087, 6.262, 1.476], [2.087, 2.087, 1.476], [6.262, 6.262, 1.476], [6.262, 2.087, 1.476], [2.087, 0.0, 2.952], [2.087, 4.174, 2.952], [6.262, 0.0, 2.952], [6.262, 4.174, 2.952], [4.174, 4.174, 4.428], [4.174, 8.349, 4.428], [0.0, 4.174, 4.428], [0.0, 0.0, 4.428], [4.197, 6.263, 5.906], [4.2, 2.091, 5.905], [-0.064, 6.261, 5.888], [0.011, 2.09, 5.922], [6.274, 2.141, 7.406], [6.249, 6.251, 7.447], [2.121, 2.066, 7.39], [2.052, 6.261, 7.285], [2.078, 4.198, 8.742], [2.038, 8.299, 8.802], [6.215, 8.368, 8.966], [6.361, 4.213, 9.072], [4.042, 4.726, 10.384], [3.972, 7.663, 10.415], [0.09, 7.997, 10.5], [5.995, 2.048, 10.98], [0.461, 4.764, 10.965], [2.891, 1.835, 11.856], [0.38, 1.961, 11.827], [6.238, 5.503, 13.309], [1.974, 5.548, 13.455], [6.037, 1.376, 13.695], [8.208, 7.706, 14.104], [4.089, 7.603, 14.243], [4.115, 3.562, 14.411], [8.2, 3.424, 14.47], [2.011, 1.37, 15.472], [6.189, 5.616, 15.557], [1.951, 5.606, 15.67], [6.15, 1.384, 15.856], [4.086, 5.61, 16.716], [8.322, 1.335, 16.765], [8.224, 5.615, 16.764], [3.99, 1.372, 16.801], [6.145, 3.507, 18.001], [6.144, 7.652, 18.007], [1.978, 3.477, 17.974], [1.978, 7.665, 17.987], [4.068, 1.411, 19.168], [4.049, 5.571, 19.112], [8.239, 1.416, 19.18], [8.248, 5.569, 19.155], [4.052, 3.52, 20.425], [4.054, 7.644, 20.431], [8.24, 3.508, 20.471], [8.237, 7.659, 20.455], [1.973, 1.413, 21.655], [1.972, 5.589, 21.66], [6.147, 1.414, 21.649], [6.146, 5.587, 21.632], [4.064, 3.497, 22.874], [4.056, 7.682, 22.859], [8.239, 3.488, 22.867], [8.238, 7.685, 22.849], [1.986, 3.498, 24.158], [1.981, 7.68, 24.137], [6.137, 3.497, 24.155], [6.136, 7.683, 24.13], [4.056, 5.594, 25.321], [4.055, 1.415, 25.345], [8.23, 5.591, 25.308], [8.233, 1.412, 25.339], [1.974, 3.499, 26.54], [1.975, 7.677, 26.531], [6.142, 3.5, 26.539], [6.142, 7.68, 26.534], [1.949, 5.59, 27.756], [1.952, 1.411, 27.765], [6.166, 5.592, 27.765], [6.17, 1.415, 27.769], [8.235, 3.495, 28.871], [8.234, 7.67, 28.872], [4.063, 3.505, 28.862], [4.065, 7.68, 28.859]]}}, {"contact_face": "(001)", "contact_strains_percent": [-4.6, -4.6], "area_angstrom2": 87.1, "formula": "In40La32P45Si49", "electron_barrier_eV": 0.32, "hole_barrier_eV": 1.02, "interface_energy_J_per_m2": -0.46, "rough_electron_barriers_at_the_semiconductors_upper_and_lower_faces_from_the_field_in_its_middle_eV": [0.22, 0.42], "k_mesh": [4, 4, 1], "largest_force_eV_per_angstrom": 0.075, "relaxation_settled": true, "thickest_mixed_layer_angstrom": 2.7, "contact_atoms": 81, "contact_atoms_over_3.6_angstrom_from_the_semiconductors": 61, "structure_from_the_learned_potential": {"lattice_angstrom": [[4.174, 8.349, 0.0], [-8.349, 4.174, 0.0], [3.205, -0.446, 45.901]], "species": ["Si", "Si", "Si", "Si", "Si", "Si", "Si", "Si", "Si", "La", "La", "La", "La", "La", "P", "P", "P", "P", "P", "In", "In", "In", "In", "In", "P", "P", "P", "P", "P", "In", "In", "In", "In", "In", "P", "P", "P", "P", "P", "In", "In", "In", "In", "In", "P", "P", "P", "P", "P", "In", "In", "In", "In", "In", "P", "P", "P", "P", "P", "In", "In", "In", "In", "In", "P", "P", "P", "P", "P", "In", "In", "In", "In", "In", "P", "P", "P", "P", "P", "In", "In", "In", "In", "In", "P", "P", "P", "P", "P", "In", "In", "In", "In", "In", "La", "La", "P", "P", "P", "P", "P", "La", "La", "La", "La", "La", "Si", "Si", "Si", "Si", "Si", "Si", "Si", "Si", "Si", "Si", "La", "La", "La", "La", "La", "Si", "Si", "Si", "Si", "Si", "Si", "Si", "Si", "Si", "Si", "La", "La", "La", "La", "La", "Si", "Si", "Si", "Si", "Si", "Si", "Si", "Si", "Si", "Si", "La", "La", "La", "La", "La", "Si", "Si", "Si", "Si", "Si", "Si", "Si", "Si", "Si", "Si", "La", "La", "La", "La", "La"], "cartesian_positions_angstrom": [[-2.465, 1.238, -15.861], [-4.144, 10.431, -15.842], [-1.711, 7.056, -15.85], [-4.936, 4.6, -15.824], [0.837, 3.745, -15.817], [0.003, 8.333, -14.856], [-2.418, 11.608, -14.75], [-5.826, 9.206, -14.721], [-0.899, 2.558, -14.643], [-6.197, 6.253, -13.433], [2.955, 7.944, -13.38], [-2.892, 8.717, -13.355], [-0.397, 5.452, -13.366], [-3.746, 2.953, -13.351], [0.043, 8.38, -12.673], [-6.72, 3.37, -12.516], [-5.764, 9.167, -12.492], [-3.26, 5.86, -12.477], [-0.733, 2.492, -12.378], [-6.225, 6.274, -10.306], [-1.832, 6.162, -10.311], [-1.342, 10.595, -10.304], [1.193, 6.088, -10.302], [-2.546, 2.17, -10.236], [2.071, 8.268, -9.06], [-2.076, 8.405, -9.041], [-6.228, 4.181, -8.788], [2.057, 4.188, -8.794], [-2.074, 4.174, -8.727], [0.0, 8.345, -7.456], [-4.177, 4.209, -7.272], [-4.131, 8.415, -7.45], [-0.054, -0.055, -7.457], [0.016, 4.126, -7.271], [-4.172, 2.053, -5.912], [-4.164, 6.342, -5.906], [-4.174, 10.442, -5.913], [-0.009, 2.001, -5.9], [-0.001, 6.287, -5.914], [2.087, 6.262, -4.428], [-2.087, 2.087, -4.428], [-2.087, 6.262, -4.428], [-2.087, 10.436, -4.428], [-6.262, 6.262, -4.428], [2.087, 8.349, -2.952], [-2.087, 4.174, -2.952], [-2.087, 8.349, -2.952], [-6.262, 4.174, -2.952], [2.087, 4.174, -2.952], [-4.174, 8.349, -1.476], [0.0, 0.0, -1.476], [0.0, 4.174, -1.476], [0.0, 8.349, -1.476], [-4.174, 4.174, -1.476], [-4.174, 10.436, 0.0], [0.0, 2.087, 0.0], [0.0, 6.262, 0.0], [-4.174, 2.087, 0.0], [-4.174, 6.262, 0.0], [-2.087, 6.262, 1.476], [-2.087, 10.436, 1.476], [-6.262, 6.262, 1.476], [2.087, 6.262, 1.476], [-2.087, 2.087, 1.476], [-2.087, 8.349, 2.952], [-6.262, 4.174, 2.952], [2.087, 4.174, 2.952], [2.087, 8.349, 2.952], [-2.087, 4.174, 2.952], [0.0, 4.174, 4.428], [0.0, 8.349, 4.428], [-4.174, 4.174, 4.428], [-4.174, 8.349, 4.428], [0.0, 0.0, 4.428], [0.032, 6.269, 5.918], [-4.224, 2.08, 5.916], [-4.134, 6.268, 5.916], [-4.143, 10.435, 5.892], [-0.037, 2.079, 5.922], [-6.252, 6.23, 7.329], [2.141, 6.271, 7.351], [-2.157, 2.093, 7.392], [-2.035, 6.27, 7.412], [-2.112, 10.441, 7.431], [-2.169, 4.176, 8.847], [-6.186, 8.331, 8.846], [2.136, 8.336, 8.939], [-6.279, 4.201, 8.956], [-2.023, 8.361, 8.991], [-4.102, 7.304, 10.262], [-0.078, 3.851, 10.254], [0.021, 1.014, 10.324], [-4.087, 4.498, 10.616], [0.102, 8.397, 10.654], [2.553, 6.141, 10.995], [-2.245, 10.521, 11.156], [-0.054, 5.931, 11.878], [-4.172, 12.336, 12.553], [-4.308, 8.384, 12.587], [-1.82, 4.05, 13.63], [-0.852, 9.921, 13.665], [-1.494, 7.019, 14.307], [1.181, 3.853, 14.319], [-2.136, 1.211, 14.376], [-4.689, 4.467, 14.4], [-3.824, 10.38, 14.671], [1.53, 6.688, 15.621], [-7.569, 5.083, 15.665], [-4.326, 7.392, 15.702], [-1.776, 4.123, 15.826], [-0.972, 9.949, 15.88], [-0.075, 5.415, 16.843], [3.228, 7.953, 16.883], [-3.442, 2.868, 16.922], [-5.963, 6.242, 16.948], [-2.646, 8.618, 16.948], [-6.394, 3.32, 18.125], [-0.51, 2.466, 18.132], [-3.039, 5.789, 18.144], [-5.535, 9.16, 18.09], [0.32, 8.287, 18.118], [-5.942, 6.234, 19.33], [-0.11, 5.377, 19.257], [-2.605, 8.728, 19.317], [3.226, 7.895, 19.288], [-3.459, 2.866, 19.293], [-4.711, 4.534, 20.502], [1.151, 3.735, 20.495], [-1.357, 7.044, 20.494], [-3.879, 10.391, 20.496], [-2.198, 1.208, 20.495], [-4.284, 7.471, 21.7], [1.558, 6.639, 21.683], [-0.95, 9.972, 21.695], [-7.627, 4.97, 21.689], [-1.777, 4.134, 21.679], [-4.699, 4.546, 22.892], [1.141, 3.721, 22.89], [-1.361, 7.049, 22.892], [-3.868, 10.397, 22.891], [-2.2, 1.213, 22.889], [-3.032, 5.8, 24.09], [-5.542, 9.15, 24.086], [0.306, 8.306, 24.083], [-6.373, 3.302, 24.086], [-0.529, 2.469, 24.081], [-3.45, 2.883, 25.282], [-5.954, 6.23, 25.285], [-0.114, 5.39, 25.287], [-2.617, 8.728, 25.287], [3.233, 7.9, 25.28], [-3.04, 5.803, 26.49], [-5.537, 9.143, 26.479], [0.303, 8.302, 26.476], [-6.357, 3.31, 26.483], [-0.527, 2.483, 26.476], [-1.813, 4.122, 27.691], [-4.293, 7.47, 27.69], [1.581, 6.653, 27.674], [-0.938, 9.977, 27.679], [-7.622, 4.982, 27.667], [-1.353, 7.038, 28.852], [-3.857, 10.39, 28.814], [-2.2, 1.217, 28.801], [-4.71, 4.56, 28.873], [1.121, 3.747, 28.852]]}, "structure_relaxed_in_r2scan": {"lattice_angstrom": [[4.174, 8.349, 0.0], [-8.349, 4.174, 0.0], [3.2, -0.452, 45.901]], "species": ["Si", "Si", "Si", "Si", "Si", "Si", "Si", "Si", "Si", "La", "La", "La", "La", "La", "P", "P", "P", "P", "P", "In", "In", "In", "In", "In", "P", "P", "P", "P", "P", "In", "In", "In", "In", "In", "P", "P", "P", "P", "P", "In", "In", "In", "In", "In", "P", "P", "P", "P", "P", "In", "In", "In", "In", "In", "P", "P", "P", "P", "P", "In", "In", "In", "In", "In", "P", "P", "P", "P", "P", "In", "In", "In", "In", "In", "P", "P", "P", "P", "P", "In", "In", "In", "In", "In", "P", "P", "P", "P", "P", "In", "In", "In", "In", "In", "La", "La", "P", "P", "P", "P", "P", "La", "La", "La", "La", "La", "Si", "Si", "Si", "Si", "Si", "Si", "Si", "Si", "Si", "Si", "La", "La", "La", "La", "La", "Si", "Si", "Si", "Si", "Si", "Si", "Si", "Si", "Si", "Si", "La", "La", "La", "La", "La", "Si", "Si", "Si", "Si", "Si", "Si", "Si", "Si", "Si", "Si", "La", "La", "La", "La", "La", "Si", "Si", "Si", "Si", "Si", "Si", "Si", "Si", "Si", "Si", "La", "La", "La", "La", "La"], "cartesian_positions_angstrom": [[-2.462, 1.256, -15.842], [-4.15, 10.442, -15.822], [-1.714, 7.051, -15.841], [-4.921, 4.615, -15.832], [0.818, 3.743, -15.801], [0.002, 8.34, -14.835], [-2.417, 11.636, -14.749], [-5.799, 9.131, -14.708], [-0.901, 2.583, -14.642], [-6.21, 6.259, -13.426], [2.955, 7.943, -13.362], [-2.907, 8.707, -13.345], [-0.406, 5.441, -13.371], [-3.734, 2.965, -13.368], [0.033, 8.38, -12.642], [-6.69, 3.362, -12.519], [-5.801, 9.176, -12.48], [-3.242, 5.867, -12.46], [-0.765, 2.464, -12.38], [-6.246, 6.281, -10.307], [-1.849, 6.169, -10.306], [-1.296, 10.606, -10.301], [1.158, 6.089, -10.302], [-2.524, 2.159, -10.235], [2.081, 8.253, -9.062], [-2.077, 8.423, -9.041], [-6.221, 4.188, -8.788], [2.054, 4.193, -8.79], [-2.07, 4.17, -8.72], [0.006, 8.346, -7.468], [-4.175, 4.214, -7.277], [-4.132, 8.421, -7.455], [-0.047, -0.062, -7.461], [0.024, 4.122, -7.273], [-4.17, 2.054, -5.907], [-4.164, 6.345, -5.903], [-4.174, 10.442, -5.903], [-0.01, 2.0, -5.896], [-0.004, 6.289, -5.909], [2.087, 6.262, -4.428], [-2.087, 2.087, -4.428], [-2.087, 6.262, -4.428], [-2.087, 10.436, -4.428], [-6.262, 6.262, -4.428], [2.087, 8.349, -2.952], [-2.087, 4.174, -2.952], [-2.087, 8.349, -2.952], [-6.262, 4.174, -2.952], [2.087, 4.174, -2.952], [-4.174, 8.349, -1.476], [0.0, 0.0, -1.476], [0.0, 4.174, -1.476], [0.0, 8.349, -1.476], [-4.174, 4.174, -1.476], [-4.174, 10.436, 0.0], [0.0, 2.087, 0.0], [0.0, 6.262, 0.0], [-4.174, 2.087, 0.0], [-4.174, 6.262, 0.0], [-2.087, 6.262, 1.476], [-2.087, 10.436, 1.476], [-6.262, 6.262, 1.476], [2.087, 6.262, 1.476], [-2.087, 2.087, 1.476], [-2.087, 8.349, 2.952], [-6.262, 4.174, 2.952], [2.087, 4.174, 2.952], [2.087, 8.349, 2.952], [-2.087, 4.174, 2.952], [0.0, 4.174, 4.428], [0.0, 8.349, 4.428], [-4.174, 4.174, 4.428], [-4.174, 8.349, 4.428], [0.0, 0.0, 4.428], [0.022, 6.27, 5.914], [-4.219, 2.08, 5.914], [-4.138, 6.268, 5.907], [-4.148, 10.437, 5.88], [-0.032, 2.08, 5.924], [-6.244, 6.225, 7.342], [2.134, 6.278, 7.346], [-2.152, 2.102, 7.402], [-2.045, 6.267, 7.422], [-2.123, 10.445, 7.422], [-2.204, 4.183, 8.861], [-6.197, 8.338, 8.847], [2.155, 8.344, 8.924], [-6.254, 4.194, 8.95], [-2.075, 8.356, 8.973], [-4.143, 7.256, 10.268], [-0.086, 3.895, 10.224], [0.049, 1.054, 10.313], [-4.099, 4.452, 10.674], [0.095, 8.395, 10.616], [2.586, 6.188, 10.954], [-2.25, 10.485, 11.118], [-0.002, 5.94, 11.87], [-4.115, 12.341, 12.525], [-4.294, 8.412, 12.563], [-1.817, 4.053, 13.616], [-0.817, 9.883, 13.663], [-1.48, 7.007, 14.257], [1.184, 3.879, 14.27], [-2.134, 1.185, 14.331], [-4.684, 4.447, 14.336], [-3.806, 10.385, 14.647], [1.541, 6.676, 15.636], [-7.562, 5.046, 15.696], [-4.323, 7.396, 15.702], [-1.774, 4.114, 15.812], [-0.97, 9.928, 15.868], [-0.067, 5.419, 16.824], [3.232, 7.948, 16.861], [-3.454, 2.86, 16.907], [-5.952, 6.231, 16.942], [-2.648, 8.613, 16.924], [-6.394, 3.309, 18.143], [-0.509, 2.471, 18.119], [-3.033, 5.78, 18.129], [-5.542, 9.151, 18.095], [0.318, 8.284, 18.126], [-5.942, 6.225, 19.343], [-0.114, 5.379, 19.243], [-2.614, 8.721, 19.293], [3.231, 7.9, 19.277], [-3.458, 2.863, 19.272], [-4.694, 4.532, 20.514], [1.149, 3.74, 20.518], [-1.36, 7.041, 20.493], [-3.883, 10.402, 20.501], [-2.189, 1.203, 20.492], [-4.278, 7.479, 21.729], [1.554, 6.634, 21.685], [-0.946, 9.971, 21.702], [-7.628, 4.969, 21.709], [-1.777, 4.13, 21.683], [-4.708, 4.555, 22.898], [1.144, 3.71, 22.896], [-1.36, 7.055, 22.887], [-3.864, 10.401, 22.888], [-2.199, 1.208, 22.872], [-3.026, 5.796, 24.105], [-5.539, 9.165, 24.098], [0.314, 8.314, 24.094], [-6.374, 3.304, 24.109], [-0.537, 2.457, 24.096], [-3.457, 2.876, 25.262], [-5.953, 6.225, 25.325], [-0.111, 5.387, 25.289], [-2.615, 8.723, 25.302], [3.236, 7.906, 25.268], [-3.052, 5.809, 26.492], [-5.54, 9.13, 26.478], [0.288, 8.306, 26.478], [-6.364, 3.3, 26.488], [-0.522, 2.481, 26.477], [-1.801, 4.137, 27.699], [-4.285, 7.481, 27.722], [1.572, 6.648, 27.677], [-0.931, 9.982, 27.708], [-7.633, 4.974, 27.694], [-1.368, 7.052, 28.84], [-3.853, 10.377, 28.83], [-2.207, 1.212, 28.809], [-4.712, 4.579, 28.883], [1.13, 3.734, 28.845]]}}], "notes_on_the_results": {"notes": ["in cells 1 and 2 the two interfaces together are rich in the semiconductor's anions, as the search could choose among a face's endings and add atoms; a real contact with fewer to draw on could have another barrier", "in all of its cells the two crystals have mixed, so the interface isn't abrupt: the barrier there is that of the mixed layer found, and not of the contact's own crystal and face, and the interface energy includes the heat of that reaction, as far as this thin cell and short search let it go", "the search could add or remove atoms at the chemical potentials given, as if from a reservoir, and the interface energy includes what that gained; had the two crystals been their only source, with pure elements left over, the same cells would give 0.42 J/m², or less if those elements reacted in turn"]}, "run_times": ["structure search with the learned potential PET-MAD, 3 runs (132 to 166 atoms): 844 to 1,059 s each on 16 vCPUs (AMD EPYC).", "r²SCAN relaxation in our DFT code, 2 runs (132 to 166 atoms): 145 to 249 s each on 16 vCPUs (AMD EPYC).", "r²SCAN single point in our DFT code (132 atoms): 1,307 s on 16 vCPUs (AMD EPYC).", "r²SCAN single point in our DFT code (166 atoms): 158 s on 60 vCPUs (Intel Xeon)."]}